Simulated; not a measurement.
{"formula": "Ga2S3", "space_group": "Cm", "property": "Seebeck coefficient against doping and temperature", "of": {"carriers": "holes"}, "method": {"name": "Boltzmann equation at a constant relaxation time, on HSE06's bands with spin–orbit coupling, as our own script fitted them to its levels and r²SCAN's", "program": "The DFT code and BoltzTraP2 26.3.1", "known_error": "In our only tests with gaps over 1 eV in r²SCAN, on three oxides and TiCoSb, whose gaps reach 2.2 eV, it fell short of all 14 measured coefficients, typically by a third. Our checks add no k-points between the lines that a note describes, so a value can occasionally be off by several times what they show, above all where many bands cross near an edge, as in a supercell."}, "notes": ["Each mass is that of one parabolic band with as many holes and the same conductivity or Seebeck coefficient.", "While one sign of carrier conducts, the coefficient depends on how the relaxation time changes with energy, and not on its length. The second set of values has scattering in proportion to the density of states, which in doped crystals missed measurements by more, nearly always falling short, and sometimes had the wrong sign.", "The highest power factor is sought among the dopings of 10¹⁷ to 10²¹ per cm³ that give the coefficient the carriers' own sign, and leave the Fermi level within 0.5 eV of the gap.", "Doping only moves the Fermi level in the static crystal's bands, which is crude at 10²¹ per cm³. Phonon drag and polarons are left out, and whether the crystal can be so doped or so heated isn't calculated.", "The remaining notes are on the crystal's structure and ground state.", "The gap in r²SCAN+rVV10 is typically 20 to 30% too narrow, by our tests."], "caution": "Some of these results are doubtful; see the notes after them.", "structure": {"cell": {"a": 15.758, "b": 3.666, "c": 8.907, "beta": 114.42}, "sites": [["Ga", "2a", 0, 0, 0], ["Ga", "2a", 0.0603, 0, 0.418], ["Ga", "2a", 0.296, 0, 0.6751], ["Ga", "2a", 0.6419, 0, 0.8133], ["S", "2a", 0.1999, 0, 0.4146], ["S", "2a", 0.2399, 0, 0.8783], ["S", "2a", 0.5289, 0, 0.5553], ["S", "2a", 0.5967, 0, 0.0264], ["S", "2a", 0.8942, 0, 0.7275], ["S", "2a", 0.9368, 0, 0.1767]], "relaxed_in": "r²SCAN+rVV10", "starting_structure": "a calculated one from the Alexandria database"}, "values": {"net_doping_per_cm3": [1e+18, 1e+19, 1e+20, 1e+21], "seebeck_coefficient_microvolt_per_K": {"300 K": [631, 433, 236, 64], "600 K": [698, 499, 302, 115], "900 K": [734, 536, 338, 142]}, "seebeck_coefficient_with_scattering_by_density_of_states_microvolt_per_K": {"300 K": [624, 426, 231, 39], "600 K": [689, 490, 293, 106], "900 K": [730, 532, 334, 147]}, "seebeck_coefficient_by_axis_microvolt_per_K": {"best conducting": {"300 K": [635, 437, 240, 66], "600 K": [701, 502, 305, 116], "900 K": [736, 538, 340, 144]}, "second": {"300 K": [572, 374, 170, null], "600 K": [606, 408, 206, null], "900 K": [632, 434, 233, null]}, "third": {"300 K": [null, null, null, null], "600 K": [null, null, null, null], "900 K": [null, null, null, null]}}, "conductivity_over_relaxation_time_1e18_per_ohm_m_s": {"300 K": [0.024, 0.24, 2.3, 21], "600 K": [0.022, 0.22, 2.2, 20], "900 K": [0.021, 0.21, 2.0, 19]}, "conductivity_over_relaxation_time_by_axis_1e18_per_ohm_m_s": {"best conducting": {"300 K": [0.066, 0.66, 6.6, 61], "600 K": [0.063, 0.63, 6.3, 60], "900 K": [0.06, 0.6, 6.0, 58]}, "second": {"300 K": [0.0045, 0.044, 0.4, null], "600 K": [0.0023, 0.022, 0.2, null], "900 K": [0.0014, 0.013, 0.12, null]}, "third": {"300 K": [null, null, null, null], "600 K": [null, null, null, null], "900 K": [null, null, null, null]}}, "fermi_level_below_the_valence_band_top_eV": {"300 K": [-0.14, -0.08, -0.01, 0.11], "600 K": [-0.31, -0.19, -0.07, 0.1], "900 K": [-0.51, -0.33, -0.14, 0.08]}, "conductivity_mass_in_electron_masses": {"300 K": [1.2, 1.2, 1.2, 1.4], "600 K": [1.3, 1.3, 1.3, 1.4], "900 K": [1.4, 1.4, 1.4, 1.4]}, "seebeck_mass_in_electron_masses": {"300 K": [2.9, 2.9, 2.8, 2.2], "600 K": [2.4, 2.4, 2.4, 2.1], "900 K": [2.1, 2.1, 2.1, 1.9]}, "highest_power_factor_over_relaxation_time_1e10_W_per_m_K2_s": {"300 K": 15, "600 K": 29, "900 K": 41}, "doping_at_that_power_factor_per_cm3": {"300 K": 2e+20, "600 K": 5e+20, "900 K": 7e+20}, "seebeck_coefficient_at_that_power_factor_microvolt_per_K": {"300 K": 169, "600 K": 167, "900 K": 174}, "gap_of_these_bands_eV": 2.64}, "ground_state": {"method": "r²SCAN+rVV10", "program": "dft", "energy_above_hull_meV_per_atom": 21, "magnetic_order": "none"}, "notes_on_the_results": {"notes": ["The bands are r²SCAN's, corrected by a fit to HSE06's own levels at 47 k-points. Near the edges the fit misses a point that is left out of it by about 5 meV, on average.", "The bands have a gap of 2.64 eV, against a gap of 1.99 eV in r²SCAN with spin–orbit coupling.", "Within 0.3 eV of their top, the valence bands have maxima at Γ (one valley) and at the zone-boundary point k = (0, 0, 0.5) (one valley, 0.13 eV lower). Here k is in the reciprocal axes of the conventional cell. Valleys with a barrier of under 15 meV between them count as one. Where two bands cross, the interpolation can make the crossing look like a valley.", "The sums count the calculated bands' states within 1.2 eV of the band edges, with BoltzTraP2's limit on the Fermi function's argument (fd._FD_XMAX) set to 60. For the second set, our script finds the mean squared velocity at each energy in bins of 0.005 meV, on up to eight randomly shifted k-meshes.", "BoltzTraP2 interpolated the bands from 601 k-points that symmetry leaves distinct, and misses further points near the edges by about 1 meV. The crystal's lattice planes lie up to 8.1 Å apart, so each k-point near a band edge was put on a line of 16 across the zone, at right angles to those planes. As a check, the sums were repeated with lines of half as many, and with a Fourier series that is smoother from one line to the next, each time with other random shifts. That changes the given tables of Seebeck coefficients and conductivities by 1% or less, with a coefficient's size taken as at least 86 μV/K and at most 500. The values along an axis are null wherever it conducts under 2% as well as the best, since the fit's errors of a few meV can exceed the bands' own dispersion along it.", "The values without an axis are for grains of all orientations side by side. In so low a symmetry the axes are the conductivity's principal ones, which are found anew at each doping and temperature. It can conduct under 5% as well along the second and along the third as it does at best, so the coefficient there is of little use.", "The remaining notes are on the crystal's structure and ground state.", "The crystal lies 21 meV per atom above another structure of this formula, a measured one (COD 8101056) in space group Cc."]}, "run_times": {"this_property": ["r²SCAN single point, 2 runs (10 atoms): 13 s (60 k-points) and 19 s (160 k-points) on 4 vCPUs (AMD EPYC).", "r²SCAN single point with band energies (10 atoms, 60 k-points, bands at 89 k-points): 9 s on 16 vCPUs (AMD EPYC).", "r²SCAN single point with band energies (10 atoms, 60 k-points, bands at 16 k-points): 16 s on 4 vCPUs (AMD EPYC).", "r²SCAN+SOC single point with band energies, 6 runs (10 atoms, 60 k-points): from 13 s (bands at 16 k-points) to 62 s (bands at 107 k-points) on 16 vCPUs, summing to 3.0 min.", "Gaussian-process model of a hybrid's correction to the bands, 3 runs: 2 to 3 s each on 4 vCPUs (AMD EPYC), summing to 8 s.", "HSE06+SOC single point with band energies, 2 runs (10 atoms, 20 k-points, light settings): 1.8 min (bands at 21 k-points) and 1.8 min (bands at 17 k-points) on 16 vCPUs (AMD EPYC).", "r²SCAN+SOC single point with band energies, 2 runs (10 atoms, 60 k-points): 52 s (bands at 142 k-points) and 55 s (bands at 141 k-points) on 16 vCPUs (Intel Xeon).", "BoltzTraP2, band interpolation and Boltzmann transport, 3 runs (10 atoms, 12 bands): from 25 s (473 irreducible k-points) to 32 s (601 irreducible k-points) on 4 vCPUs (AMD EPYC), summing to 83 s.", "BoltzTraP2, band interpolation and search for valleys (10 atoms, 12 bands, 324 irreducible k-points): 7 s on 4 vCPUs (AMD EPYC).", "Together these used 2.4 vCPU-hours."]}}